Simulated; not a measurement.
{"material": "amorphous In₀.₆Nb₀.₄O₁.₉ on 4H-SiC", "family": "amorphous insulators on GaN and silicon carbide", "design": {"channel": "4H-SiC", "host": "In", "guest": "Nb", "share": 0.4, "nitrogen": 0}, "what": "one cell of amorphous In₀.₆Nb₀.₄O₁.₉", "formula": "In23Nb15O72", "method": "Quenched from the melt with the learned potential PET-MAD, which also gave the vibrations, and relaxed with its cell in r²SCAN (our DFT code). The gap with vibrations is from one snapshot, so its difference from the gap at rest is noisy. A gap is at Γ. It passes over one filled level for every 20 anions, and up to as many empty ones that are spread over fewer than ten atoms. The optical permittivity is from r²SCAN in VASP.", "check_against_measurements": {"summary": "Barriers for holes were compared with 18 photoemission values from three groups, mostly of simple oxides on GaN. A change of insulator within one group's values was 0.63 eV off, against 1.03 eV for predicting no change, but among the metal oxides alone it was hardly better than predicting no change. Barriers for electrons failed the same check (1.6 eV off, no better than no change), and oxynitrides, the interface's own dipole and the other properties are unchecked.", "properties": {"barrier for holes": {"bar": "missed, with an error in a change of 0.63 eV, where 0.5 was allowed and predicting no change gives 1.03", "least_change_taken_as_resolved": "0.65 eV"}}, "failed": {"barrier for electrons": "an error in a change of 1.63 eV, against a bar of 0.50 and 1.60 for predicting no change"}}, "known_limit": "Against 12 measured cases on GaN and SiC, ten of this method's conduction edges were within about 0.8 eV, as often high as low. MgO's was about 3 eV too low, and that of an oxide of Al and Ti 1.5 eV too high. So a change in the barrier for electrons between insulators was no better than predicting none.", "caveats": ["By our own rule, a cell is partly crystallised if its cations' strongest Bragg peak is over half a perfect crystal's. Glassy ones have 0.15 to 0.4 of it, and some lie between.", "The hybrid's gaps of these glasses can miss those of real films by about 2 eV either way. Silica's is 9.9 eV against a measured 8.9 (Afanas'ev and Stesmans, 2000), and MgO's barriers on GaN are 2.3 eV for holes and 0.1 for electrons, against a measured 1.2 and 2.8 (Supardan and colleagues, 2019)."], "quench_ps": 14.1, "partly_crystallised": false, "density_g_cm3": 5.578, "optical_permittivity_zz": 4.362, "gap_ev": {"r2scan": 2.874, "hse06": 3.875, "dielectric_dependent_pbe0": 4.426, "dielectric_dependent_pbe0_with_vibrations": 4.226}, "cations": {"In": {"anions_around": 5.565, "median_bond_angstrom": 2.158}, "Nb": {"anions_around": 5.8, "median_bond_angstrom": 1.987}}, "largest_force_left_ev_angstrom": 0.043, "structure_from_learned_potential": {"lattice_angstrom": [[11.668, 0.0, 0.0], [0.0, 11.668, 0.0], [0.0, 0.0, 11.668]], "sites_fractional": [["O", 0.8303, 0.5599, 0.2074], ["O", 0.2952, 0.6399, 0.1068], ["O", 0.3538, 0.013, 0.6219], ["O", 0.7788, 0.0908, 0.0988], ["O", 0.6805, 0.8344, 0.6595], ["In", 0.9385, 0.7462, 0.4484], ["O", 0.9342, 0.9256, 0.8824], ["O", 0.9306, 0.147, 0.2797], ["O", 0.9423, 0.0834, 0.674], ["Nb", 0.7107, 0.8822, 0.4862], ["O", 0.1372, 0.8546, 0.0317], ["In", 0.8362, 0.8008, 0.9918], ["O", 0.0389, 0.4832, 0.1496], ["O", 0.556, 0.6897, 0.837], ["In", 0.3846, 0.6927, 0.2535], ["O", 0.2364, 0.2564, 0.3722], ["In", 0.5905, 0.5233, 0.9213], ["Nb", 0.0458, 0.8221, 0.1675], ["In", 0.4356, 0.9004, 0.4972], ["In", 0.6042, 0.8744, 0.186], ["In", 0.7651, 0.0941, 0.2985], ["O", 0.9765, 0.3795, 0.3491], ["O", 0.6607, 0.2337, 0.2364], ["In", 0.3066, 0.7892, 0.0045], ["O", 0.7184, 0.9249, 0.3154], ["O", 0.328, 0.7413, 0.8349], ["O", 0.8761, 0.8579, 0.5705], ["O", 0.3053, 0.9487, 0.8987], ["O", 0.9632, 0.6854, 0.0462], ["O", 0.6143, 0.4874, 0.2771], ["O", 0.688, 0.1265, 0.6708], ["In", 0.1549, 0.029, 0.9637], ["O", 0.6779, 0.4074, 0.8279], ["O", 0.319, 0.4141, 0.2109], ["O", 0.5399, 0.0356, 0.1765], ["O", 0.9551, 0.5689, 0.4437], ["Nb", 0.0779, 0.1999, 0.6938], ["Nb", 0.3126, 0.9014, 0.7408], ["Nb", 0.0481, 0.5234, 0.3131], ["O", 0.5112, 0.9369, 0.7898], ["O", 0.2613, 0.3376, 0.0092], ["O", 0.782, 0.7237, 0.8392], ["O", 0.7651, 0.2545, 0.4468], ["O", 0.2499, 0.1022, 0.0957], ["O", 0.1852, 0.9083, 0.2316], ["Nb", 0.8908, 0.6284, 0.7685], ["O", 0.2117, 0.2363, 0.6161], ["In", 0.3691, 0.4828, 0.0498], ["O", 0.4558, 0.2973, 0.4593], ["O", 0.7982, 0.1663, 0.8714], ["O", 0.0174, 0.3159, 0.7782], ["O", 0.1627, 0.8957, 0.7094], ["O", 0.8044, 0.0419, 0.4779], ["Nb", 0.8576, 0.0542, 0.9664], ["In", 0.8711, 0.4094, 0.4986], ["O", 0.4102, 0.2049, 0.1962], ["Nb", 0.6634, 0.5969, 0.17], ["In", 0.6649, 0.4518, 0.6601], ["In", 0.9412, 0.2423, 0.136], ["O", 0.335, 0.0123, 0.3837], ["O", 0.9242, 0.5181, 0.8814], ["O", 0.5642, 0.7836, 0.4759], ["In", 0.2623, 0.6634, 0.5063], ["Nb", 0.1613, 0.9085, 0.3949], ["O", 0.9989, 0.1191, 0.0092], ["Nb", 0.2556, 0.2685, 0.1474], ["O", 0.0076, 0.7193, 0.7279], ["O", 0.804, 0.3277, 0.6557], ["O", 0.1325, 0.1027, 0.8059], ["Nb", 0.3984, 0.6168, 0.7398], ["In", 0.3365, 0.411, 0.3873], ["O", 0.759, 0.7284, 0.4268], ["O", 0.4119, 0.8445, 0.1445], ["In", 0.0616, 0.2123, 0.3839], ["O", 0.0064, 0.8797, 0.3315], ["O", 0.1052, 0.2646, 0.1949], ["O", 0.5264, 0.5821, 0.076], ["In", 0.5966, 0.6185, 0.4356], ["In", 0.618, 0.0877, 0.8227], ["Nb", 0.6293, 0.8274, 0.8025], ["In", 0.362, 0.0116, 0.2034], ["In", 0.9824, 0.9044, 0.7057], ["In", 0.3217, 0.1567, 0.499], ["O", 0.8796, 0.3604, 0.0269], ["O", 0.1196, 0.7798, 0.4952], ["O", 0.9776, 0.2485, 0.5426], ["O", 0.1871, 0.5238, 0.3932], ["In", 0.6143, 0.3309, 0.3816], ["O", 0.5244, 0.5634, 0.6488], ["O", 0.1237, 0.0473, 0.4599], ["Nb", 0.8171, 0.1595, 0.5844], ["O", 0.2807, 0.5631, 0.6506], ["O", 0.4101, 0.5145, 0.8681], ["O", 0.3115, 0.7948, 0.3903], ["O", 0.4099, 0.5796, 0.4038], ["In", 0.8516, 0.3423, 0.8427], ["O", 0.7113, 0.9378, 0.9083], ["O", 0.59, 0.9893, 0.4998], ["O", 0.5494, 0.147, 0.9647], ["O", 0.051, 0.6823, 0.2584], ["Nb", 0.9075, 0.5298, 0.066], ["O", 0.5213, 0.3558, 0.0584], ["O", 0.8256, 0.5548, 0.6461], ["Nb", 0.5503, 0.2095, 0.1111], ["O", 0.7394, 0.5511, 0.0207], ["O", 0.5678, 0.7068, 0.2621], ["O", 0.6832, 0.4673, 0.4855], ["O", 0.7026, 0.7586, 0.0991], ["O", 0.9209, 0.9036, 0.1166], ["O", 0.3732, 0.776, 0.6334]]}, "structure_after_r2scan": {"lattice_angstrom": [[10.993, -0.304, -0.06], [-0.304, 11.79, 0.439], [-0.06, 0.439, 11.936]], "sites_fractional": [["O", 0.8431, 0.5627, 0.1825], ["O", 0.2867, 0.6526, 0.1187], ["O", 0.3677, 0.0062, 0.621], ["O", 0.7591, 0.1341, 0.0875], ["O", 0.6695, 0.8635, 0.6527], ["In", 0.9451, 0.6921, 0.5339], ["O", 0.9701, 0.9527, 0.8905], ["O", 0.8931, 0.1314, 0.2997], ["O", 0.9401, 0.0984, 0.687], ["Nb", 0.7341, 0.8671, 0.4857], ["O", 0.1271, 0.8616, 0.054], ["In", 0.8672, 0.8133, 0.9825], ["O", 0.0552, 0.5044, 0.1362], ["O", 0.5727, 0.6869, 0.8313], ["In", 0.385, 0.707, 0.2574], ["O", 0.2277, 0.2369, 0.3511], ["In", 0.5795, 0.4931, 0.9217], ["Nb", 0.04, 0.8574, 0.1929], ["In", 0.4497, 0.8944, 0.5078], ["In", 0.6358, 0.8753, 0.1877], ["In", 0.7116, 0.0871, 0.3395], ["O", 0.9319, 0.389, 0.3123], ["O", 0.6777, 0.251, 0.2407], ["In", 0.3019, 0.8006, 0.0103], ["O", 0.7527, 0.9077, 0.3265], ["O", 0.3219, 0.742, 0.8483], ["O", 0.893, 0.8479, 0.5818], ["O", 0.2974, 0.9499, 0.8985], ["O", 0.9617, 0.6674, 0.9602], ["O", 0.6243, 0.4994, 0.2764], ["O", 0.6613, 0.1173, 0.6772], ["In", 0.1461, 0.035, 0.9525], ["O", 0.6699, 0.3922, 0.8228], ["O", 0.3266, 0.3998, 0.2024], ["O", 0.5732, 0.0333, 0.2108], ["O", 0.9526, 0.5484, 0.4466], ["Nb", 0.0918, 0.2118, 0.6822], ["Nb", 0.3158, 0.8987, 0.7488], ["Nb", 0.0154, 0.5356, 0.2871], ["O", 0.5114, 0.9278, 0.8106], ["O", 0.241, 0.3418, 0.0185], ["O", 0.822, 0.7759, 0.8135], ["O", 0.7386, 0.2401, 0.4583], ["O", 0.2369, 0.0956, 0.1004], ["O", 0.2066, 0.898, 0.2478], ["Nb", 0.9067, 0.6345, 0.7894], ["O", 0.2269, 0.2525, 0.5911], ["In", 0.3305, 0.5017, 0.0521], ["O", 0.4463, 0.2959, 0.4484], ["O", 0.7917, 0.1658, 0.8647], ["O", 0.0327, 0.3236, 0.7572], ["O", 0.1559, 0.891, 0.7108], ["O", 0.8147, 0.0318, 0.508], ["Nb", 0.8552, 0.0688, 0.982], ["In", 0.8691, 0.3893, 0.4882], ["O", 0.4205, 0.1955, 0.1844], ["Nb", 0.6651, 0.601, 0.1505], ["In", 0.6603, 0.454, 0.6597], ["In", 0.8806, 0.2621, 0.1801], ["O", 0.3397, 0.0074, 0.387], ["O", 0.9316, 0.491, 0.8704], ["O", 0.5751, 0.7745, 0.4778], ["In", 0.2582, 0.6383, 0.4911], ["Nb", 0.1718, 0.9073, 0.4095], ["O", 0.0013, 0.1399, 0.9995], ["Nb", 0.2367, 0.2539, 0.1494], ["O", 0.0331, 0.6768, 0.702], ["O", 0.8027, 0.3266, 0.6508], ["O", 0.161, 0.118, 0.7916], ["Nb", 0.3909, 0.6243, 0.7441], ["In", 0.3158, 0.4029, 0.3727], ["O", 0.7785, 0.7137, 0.4511], ["O", 0.4265, 0.8569, 0.1409], ["In", 0.048, 0.1762, 0.3838], ["O", 0.0173, 0.9195, 0.3365], ["O", 0.0753, 0.2519, 0.1907], ["O", 0.5205, 0.5712, 0.0707], ["In", 0.6079, 0.6171, 0.4214], ["In", 0.6074, 0.0842, 0.8393], ["Nb", 0.6425, 0.8299, 0.7994], ["In", 0.3736, 0.0116, 0.207], ["In", 0.9718, 0.9237, 0.7176], ["In", 0.3237, 0.1475, 0.4939], ["O", 0.873, 0.3612, 0.0314], ["O", 0.1208, 0.7624, 0.487], ["O", 0.9792, 0.2462, 0.5275], ["O", 0.1698, 0.5261, 0.3632], ["In", 0.6079, 0.3407, 0.3704], ["O", 0.5102, 0.5549, 0.6661], ["O", 0.1359, 0.0385, 0.4834], ["Nb", 0.7993, 0.1528, 0.5951], ["O", 0.2636, 0.5752, 0.654], ["O", 0.3913, 0.5192, 0.88], ["O", 0.3266, 0.7892, 0.4021], ["O", 0.4068, 0.5699, 0.398], ["In", 0.8557, 0.3336, 0.8278], ["O", 0.7253, 0.9427, 0.9152], ["O", 0.6017, 0.9914, 0.4604], ["O", 0.5297, 0.1263, 0.9788], ["O", 0.0182, 0.7054, 0.2444], ["Nb", 0.9119, 0.519, 0.0394], ["O", 0.5681, 0.3476, 0.0427], ["O", 0.8041, 0.5815, 0.6789], ["Nb", 0.5713, 0.2045, 0.1054], ["O", 0.739, 0.5586, 0.0025], ["O", 0.5794, 0.7067, 0.2546], ["O", 0.6788, 0.4626, 0.488], ["O", 0.7192, 0.7608, 0.092], ["O", 0.9057, 0.9273, 0.1116], ["O", 0.3908, 0.7817, 0.6554]]}, "run_times": ["r²SCAN and HSE06 on the channel's crystal in our DFT code (8 atoms): 8 s on 16 vCPUs (Intel Xeon).", "melt, quench and vibrations of the glass with PET-MAD, 6 runs (110 atoms): 2,254 to 3,776 s each on 4 vCPUs (AMD EPYC).", "r²SCAN relaxation of the glass in our DFT code, 6 runs (110 atoms): 242 to 1,041 s each on 16 vCPUs (Intel Xeon).", "levels of the glass in our DFT code, once with HSE06 and twice with dielectric-dependent PBE0, 6 runs (110 atoms): 307 to 687 s each on 16 vCPUs (AMD EPYC, Intel Xeon).", "melt and quench of the insulator on the channel with PET-MAD, 10 runs (279 atoms): 1,033 to 1,771 s each on 16 vCPUs (AMD EPYC, Intel Xeon).", "r²SCAN relaxation of the stack in our DFT code, 10 runs (375 atoms): 242 to 481 s each on 16 vCPUs (Intel Xeon)."]}